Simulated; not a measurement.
{"film": "amorphous Ga–Zn oxide (Ga:Zn = 2:1)", "defect": "one H in an oxygen vacancy", "method": "Plane-wave PAW DFT in VASP 6.6.1, with the potentials In_d, Ga_d_GW, Zn, O and H, at 450 eV, in a periodic amorphous cell of about 72 metal atoms, made self-consistent at the one k-point (¼, ¼, ¼). Each run begins with a rough one in PBEsol, which in a charged cell gives a BRMIX warning, as it starts from neutral atoms. Every run is a single point at a structure that r²SCAN relaxed in our DFT code, in a cell that a learned potential had quenched. A defect's structure is a minimum from a search about one site. It needn't be the lowest there, nor its charge the stable one. The cell has one defect for about 100 O, and a uniform background cancels any charge. Its O are matched to the perfect film's by the least movement, which also names any vacant site, and a distance from the defect is from the nearest of that site and its H. r²SCAN and LAK are meta-GGAs, and HSE06 is a screened hybrid. A quadrupole coupling, as NMR sees it, is C_Q = eQV_zz/h, where V_zz is the largest principal value in size of the electric field gradient at the nucleus, with the atoms at rest and no spin. η is that tensor's asymmetry, from 0 to 1, and near 1 the sign of C_Q means little. Q is 2.85783 for ²H, −25.58 for ¹⁷O, 772 for ¹¹⁵In, 107 for ⁷¹Ga and 122 for ⁶⁷Zn, in mb (Pyykkö, Mol. Phys. 116, 1328, 2018), the last good to 8%. The cores are frozen, so their polarisation is left out. The atoms described are any H, any hydroxyl's O, the nearest metal to any H on metal and, where electrons are trapped, the nearby metal or pair of metals whose spheres gain most s electrons in r²SCAN. Beside an H, those must also match the metals that hold the electrons in our DFT code. If that leaves no O or no metal, the most changed one is added, which is that within 4 Å whose 1s level the defect moves most, up or down. In, Ga and Zn count as bonded to O within 2.65, 2.35 and 2.5 Å, and to H within 2.45, 2.2 and 2.25, and H to O within 1.3.", "film's_making": "The film is modelled by 8 cubic, periodic and stoichiometric cells of 168 atoms, with no surface and no hydrogen of their own. A learned potential cooled each from a melt, at 10 K/ps from 1,900 to 700 K, at no pressure. r²SCAN relaxed the cells to zero pressure, though a cube keeps a shear stress of about 1 GPa, and aged them: it put a vacancy (neutral, and +2) or a proton at each O, or a hydride beside each metal atom, relaxed, undid that and relaxed again, and kept any form that was over 0.04 eV lower with no O–O or metal–metal bond. A wider search can still find lower ones. A sputtered or ALD film isn't made so, and its structure may differ.", "known_errors": "Against PySCF's r²SCAN with all electrons in 11 small molecules, the gradients at In, Ga and Zn were on average 10 to 12% too small with the usual potentials, and 2 to 4% with semicore ones, which free the next s and p shells. With either they were about 4% too small at O, and 3% too large at H. In four cells of amorphous InGaZnO₄, semicore potentials raised In's by 10%, Ga's by 9% and Zn's by 4%. No value here is corrected for that. In five defects' cells with the usual potentials, a cutoff of 600 eV or four k-points moved an element's in r²SCAN by under 1% on average. No larger cell was tried, and no second code has repeated a film.", "lab_check": "Against seven measured couplings of Zn, Ga and O in crystalline oxides and hydroxides, r²SCAN's median miss was 20%, which misses our bar of 15%, LAK's 20% and HSE06's 18%. r²SCAN's were 20 to 26% too small at three Ga, 43% at the one Zn, and up to 17% too large at three O. With semicore potentials, which we tried afterwards, its median miss was 18%. We found none at In or H, or in a film.", "series": "Quadrupole couplings: single H atoms in oxygen vacancies in amorphous Ga–Zn oxide (Ga:Zn = 2:1)", "cell": {"name": "cell 2, site 149", "atoms_with_no_defect": "Ga48 Zn24 O96", "side_Å": 12.77, "film's_density_g/cm³": 5.08}, "charge": "+1", "hydrogen_is": "H on metal", "metals_about_the_vacant_site_in_the_perfect_film": "Ga3", "atoms_within_4_Å_of_the_defect_or_described_below,_by_their_numbers_in_this_cell,_xyz_in_Å": "the vacant site: 0.39 0.00 -0.15; H 167: 0.00 0.00 0.00; Ga 15: -0.75 -1.30 0.57; Ga 45: 2.18 -1.04 1.07; Ga 7: -0.65 2.28 0.43; O 102: 0.67 -1.54 1.98; O 95: 2.25 -1.82 -0.61; O 90: 0.33 2.54 -1.12; O 108: -2.50 -1.13 -0.22; O 142: 2.72 0.69 1.19; O 85: -2.32 1.54 0.22; Ga 25: 2.36 -0.93 -2.15; O 144: -0.46 -2.94 -0.23; O 140: 0.24 2.24 2.00; O 113: -1.87 -0.99 2.24; O 115: 0.80 -1.55 -2.89; Ga 33: -3.05 0.05 1.10; Zn 49: 0.85 -3.02 -1.51; Ga 40: 2.02 2.40 -1.86; O 73: 2.82 0.79 -2.42; Zn 64: -0.29 -0.50 3.53; Zn 62: -2.90 -0.80 -1.99", "about_this_form": ["The film doesn't go back once this defect is undone, so its changes include a lasting rearrangement."], "nuclei": [{"nucleus": "²H of atom 167", "is": "an H on metal", "neighbours_(and_how_many_O_each_metal_has)": "Ga at 1.61 Å (4 O); nearest O at 2.60 and 2.75 Å", "C_Q_MHz": {"r²SCAN": 0.063, "LAK": 0.066, "HSE06": 0.064}, "η": {"r²SCAN": 0.12, "LAK": 0.13, "HSE06": 0.13}}, {"nucleus": "¹⁷O of atom 144", "is": "the most changed O within 4 Å", "neighbours_(and_how_many_O_each_metal_has)": "Ga at 1.83 Å (5 O), Zn at 1.83 Å (4 O), Ga at 1.85 Å (4 O)", "from_the_defect_Å": 2.98, "in_the_perfect_film": "Ga at 1.85 Å (5 O), Ga at 1.86 Å (5 O), Zn at 1.87 Å (4 O)", "moved_from_there_Å": 0.16, "in_the_perfect_film_in_r²SCAN": {"C_Q_MHz": 4.9, "η": 0.17}, "C_Q_MHz": {"r²SCAN": 6.46, "LAK": 6.09, "HSE06": 6.65}, "η": {"r²SCAN": 0.07, "LAK": 0.09, "HSE06": 0.06}}, {"nucleus": "⁷¹Ga of atom 15", "is": "the nearest metal to an H on metal", "neighbours": "O at 1.85, 1.93, 2.02 and 2.03 Å; H at 1.61 Å; nearest metal Ga at 2.72 Å", "from_the_defect_Å": 1.61, "in_the_perfect_film": "O at 1.85, 1.90, 1.94, 1.96 and 1.99 Å; nearest metal Ga at 2.75 Å", "moved_from_there_Å": 0.17, "in_the_perfect_film_in_r²SCAN": {"C_Q_MHz": 18.6, "η": 0.56}, "C_Q_MHz": {"r²SCAN": 14.2, "LAK": 14.1, "HSE06": 14.4}, "η": {"r²SCAN": 0.94, "LAK": 0.96, "HSE06": 0.96}}], "other_atoms_within_4_Å": {"columns": "the atom (and its neighbours), its distance from the defect in Å, C_Q in MHz in the perfect film in r²SCAN, the same here in r²SCAN, LAK and HSE06, and η here in r²SCAN", "rows": ["Ga 45 (4 O) 2.40 -14.4 14.4 14.6 15.1 0.90", "Ga 7 (4 O) 2.41 15.6 27.5 28.0 28.4 0.43", "O 102 (Ga2Zn2) 2.60 2.83 3.19 3.01 3.34 0.62", "O 95 (Ga2Zn) 2.64 4.60 4.82 4.53 4.95 0.52", "O 90 (Ga2Zn) 2.73 5.31 5.63 5.14 5.85 0.88", "O 108 (Ga2Zn) 2.75 4.95 4.49 4.17 4.61 0.51", "O 142 (Ga2) 2.78 5.55 -5.30 -5.02 -5.52 0.79", "O 85 (Ga2Zn) 2.79 5.28 -4.24 -4.00 -4.41 0.85", "Ga 25 (4 O) 2.96 25.3 19.8 19.8 20.7 0.89", "O 140 (Ga2Zn) 3.02 -5.07 -5.27 -4.90 -5.52 0.45", "O 113 (Ga2Zn2) 3.08 -2.93 -3.30 -3.09 -3.40 0.33", "O 115 (Ga2Zn) 3.17 5.35 4.27 3.97 4.40 0.68", "Ga 33 (5 O) 3.25 11.0 -9.6 -9.5 -10.2 0.41", "Zn 49 (4 O) 3.34 25.5 -23.5 -23.6 -24.3 0.81", "Ga 40 (4 O) 3.37 16.1 21.5 21.4 22.3 0.49", "O 73 (Ga2Zn2, was Ga2Zn) 3.42 4.82 4.30 4.11 4.42 0.49", "Zn 64 (5 O) 3.58 26.1 29.3 29.8 29.3 0.30", "Zn 62 (4 O) 3.61 -17.3 -34.1 -34.2 -36.0 0.70"]}, "run_times": ["r²SCAN ground state, with core levels and field gradients, in VASP, 2 runs (168 atoms): 451 to 618 s each on 16 vCPUs (AMD EPYC, Intel Xeon).", "LAK ground state, with core levels and field gradients, in VASP (168 atoms): 695 s on 16 vCPUs (AMD EPYC).", "HSE06 ground state, with core levels and field gradients, in VASP (168 atoms): 3,508 s on 16 vCPUs (AMD EPYC)."]}